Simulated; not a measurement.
{"formula": "AgGa4Al3", "space_group": "C2/m", "property": "relaxed structure and formation energy", "method": {"name": "r²SCAN", "program": "dft", "known_error": "On alloys and other crystals with few anions or none in our tests, it missed measured formation enthalpies by 0.05 eV per atom and volumes by 1.5% on average. Its competing phases and elements may have used any of our builds. Put on one zero, their energies agreed within 0.13 meV per atom in nine of ten, but about one magnetic run in fifty ended in another state."}, "notes": ["The hull is built from a list of measured and predicted phases of these elements, in the same method. Most of those were relaxed by a learned potential and then loosely by DFT, which in a few left the potential's cell as it was.", "In our tests the cohesive energies of 22 transition metals missed by 0.4 eV per atom on average, and a compound carries its elements' errors in proportion.", "The states at the Fermi level are averaged over about 0.1 eV.", "A label such as Ga1 counts that element's sites, in the structure's order.", "The formation energy is relative to fcc Ag, α-Ga and fcc Al.", "Our list of phases has no other structure of this formula, so none was compared."], "caution": "Some of these results are doubtful; see the notes after them.", "structure": {"cell": {"a": 20.428, "b": 2.906, "c": 4.754, "beta": 103.28}, "sites": [["Ag", "2a", 0, 0, 0], ["Ga", "4i", 0.1216, 0, 0.7837], ["Ga", "4i", 0.2526, 0, 0.7544], ["Al", "2d", 0, 0.5, 0.5], ["Al", "4i", 0.381, 0, 0.714]], "relaxed_in": "r²SCAN", "before_relaxation": {"source": "a calculated one from the Alexandria database", "space_group": "C2/m", "cell": {"a": 20.141, "b": 2.879, "c": 5.004, "beta": 92.93}, "sites": [["Ag", "2a", 0, 0, 0], ["Ga", "4i", 0.1219, 0, 0.663], ["Ga", "4i", 0.2548, 0, 0.7529], ["Al", "2d", 0, 0.5, 0.5], ["Al", "4i", 0.3858, 0, 0.833]]}}, "values": {"formation_energy_eV_per_atom": 0.096, "energy_above_hull_meV_per_atom": 106, "cohesive_energy_eV_per_atom": 3.03, "band_gap_eV": 0.0, "states_at_fermi_level_per_eV_per_atom": 0.33, "unenhanced_sommerfeld_coefficient_mJ_per_K2_per_mol_of_atoms": 0.78, "density_g_per_cm3": 5.65, "volume_Å3_per_atom": 17.17, "magnetic_order": "none", "dimensions_of_bonding": 3, "is_polar": false, "nearest_neighbours_Å": {"Ga–Al": 2.67, "Ga–Ga": 2.71, "Ag–Al": 2.79}, "neighbours": {"Ag": "8 Al (4 at 2.79 and 4 at 2.89 Å), 2 Ga at 2.90 Å and 2 Ag at 2.91 Å [cuboctahedron]", "Ga1": "5 Ga (1 at 2.71, 2 at 2.91 and 2 at 3.31 Å), 6 Al (2 at 2.77, 2 at 2.81 and 2 at 2.93 Å) and 1 Ag at 2.90 Å [distorted cuboctahedron]", "Ga2": "1 Al at 2.67 Å and 9 Ga (7 at 2.71 to 2.91 and 2 at 3.31 Å)", "Al1": "4 Ag at 2.79 Å, 4 Al (2 at 2.84 and 2 at 2.91 Å) and 4 Ga at 2.93 Å [cuboctahedron]", "Al2": "5 Ga (1 at 2.67, 2 at 2.77 and 2 at 2.81 Å), 3 Al (1 at 2.84 and 2 at 2.91 Å) and 2 Ag at 2.89 Å"}, "lowest_mixture_of_other_formulas": [{"formula": "Ga", "share_of_atoms": 0.5}, {"formula": "AgAl", "space_group": "Pmmn", "share_of_atoms": 0.25, "formation_energy_eV_per_atom": -0.043, "structure_is_from": "Alexandria"}, {"formula": "Al", "share_of_atoms": 0.25}], "energy_above_that_mixture_meV_per_atom": 106}, "notes_on_the_results": {"notes": ["DFT reaches this structure both by itself and after a learned potential has taken the relaxation's first steps. No distortion of lower symmetry was looked for, except any that an order of spins or orbitals brings, so the crystal may be unstable against one.", "The crystal's relaxation moved far from the starting structure.", "No moments survive from a start with parallel spins."]}, "run_times": {"relaxation_and_ground_state": ["The learned potential PET-MAD, first guess at the structure, which DFT may not use (8 atoms): 14 s on 4 vCPUs (AMD EPYC).", "r²SCAN single point, 3 runs (8 atoms): from 11 s (64 k-points, spin-polarised) to 11 s (288 k-points, light settings) on 4 vCPUs, summing to 33 s.", "r²SCAN single point, 2 runs (8 atoms): 7 s (648 k-points) and 8 s (288 k-points, spin-polarised, light settings) on 16 vCPUs (AMD EPYC).", "r²SCAN relaxation, 5 runs (8 atoms): from 9 s (320 k-points, 4 steps) to 28 s (648 k-points, 9 steps) on 16 vCPUs (AMD EPYC), summing to 89 s.", "r²SCAN relaxation (8 atoms, 120 k-points, 8 steps): 16 s on 4 vCPUs (AMD EPYC).", "r²SCAN single point with band energies (8 atoms, 320 k-points, bands at 414 k-points): 11 s on 16 vCPUs (AMD EPYC).", "Together these used 35 vCPU-minutes."]}}